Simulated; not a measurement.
{"film": "amorphous In–Ga oxide (In:Ga = 1:2)", "defect": "one added H", "method": "Plane-wave PAW DFT in VASP 6.6.1, with the potentials In_d, Ga_d_GW, Zn, O and H, at 450 eV, in a periodic amorphous cell of about 72 metal atoms, made self-consistent at the one k-point (¼, ¼, ¼). Each run begins with a rough one in PBEsol, which in a charged cell gives a BRMIX warning, as it starts from neutral atoms. Every run is a single point at a structure that r²SCAN relaxed in our DFT code, in a cell that a learned potential had quenched. A defect's structure is a minimum from a search about one site. It needn't be the lowest there, nor its charge the stable one. The cell has one defect for about 100 O, and a uniform background cancels any charge. Its O are matched to the perfect film's by the least movement, which also names any vacant site, and a distance from the defect is from the nearest of that site and its H. r²SCAN and LAK are meta-GGAs, and HSE06 is a screened hybrid. A quadrupole coupling, as NMR sees it, is C_Q = eQV_zz/h, where V_zz is the largest principal value in size of the electric field gradient at the nucleus, with the atoms at rest and no spin. η is that tensor's asymmetry, from 0 to 1, and near 1 the sign of C_Q means little. Q is 2.85783 for ²H, −25.58 for ¹⁷O, 772 for ¹¹⁵In, 107 for ⁷¹Ga and 122 for ⁶⁷Zn, in mb (Pyykkö, Mol. Phys. 116, 1328, 2018), the last good to 8%. The cores are frozen, so their polarisation is left out. The atoms described are any H, any hydroxyl's O, the nearest metal to any H on metal and, where electrons are trapped, the nearby metal or pair of metals whose spheres gain most s electrons in r²SCAN. Beside an H, those must also match the metals that hold the electrons in our DFT code. If that leaves no O or no metal, the most changed one is added, which is that within 4 Å whose 1s level the defect moves most, up or down. In, Ga and Zn count as bonded to O within 2.65, 2.35 and 2.5 Å, and to H within 2.45, 2.2 and 2.25, and H to O within 1.3.", "film's_making": "The film is modelled by 8 cubic, periodic and stoichiometric cells of 180 atoms, with no surface and no hydrogen of their own. A learned potential cooled each from a melt, at 10 K/ps from 1,900 to 700 K, at no pressure. r²SCAN relaxed the cells to zero pressure, though a cube keeps a shear stress of about 1 GPa, and aged them: it put a vacancy (neutral, and +2) or a proton at each O, or a hydride beside each metal atom, relaxed, undid that and relaxed again, and kept any form that was over 0.04 eV lower with no O–O or metal–metal bond. A wider search can still find lower ones. A sputtered or ALD film isn't made so, and its structure may differ.", "known_errors": "Against PySCF's r²SCAN with all electrons in 11 small molecules, the gradients at In, Ga and Zn were on average 10 to 12% too small with the usual potentials, and 2 to 4% with semicore ones, which free the next s and p shells. With either they were about 4% too small at O, and 3% too large at H. In four cells of amorphous InGaZnO₄, semicore potentials raised In's by 10%, Ga's by 9% and Zn's by 4%. No value here is corrected for that. In five defects' cells with the usual potentials, a cutoff of 600 eV or four k-points moved an element's in r²SCAN by under 1% on average. No larger cell was tried, and no second code has repeated a film.", "lab_check": "Against seven measured couplings of Zn, Ga and O in crystalline oxides and hydroxides, r²SCAN's median miss was 20%, which misses our bar of 15%, LAK's 20% and HSE06's 18%. r²SCAN's were 20 to 26% too small at three Ga, 43% at the one Zn, and up to 17% too large at three O. With semicore potentials, which we tried afterwards, its median miss was 18%. We found none at In or H, or in a film.", "series": "Quadrupole couplings: added H atoms in amorphous In–Ga oxide (In:Ga = 1:2)", "cell": {"name": "cell 5, site 73", "atoms_with_no_defect": "In24 Ga48 O108", "side_Å": 13.04, "film's_density_g/cm³": 5.82}, "charge": "+1", "hydrogen_is": "a hydroxyl", "atoms_within_4_Å_of_the_defect_or_described_below,_by_their_numbers_in_this_cell,_xyz_in_Å": "H 180: 0.00 0.00 0.00; O 138: -0.05 -0.38 0.91; O 114: 0.35 0.17 -1.65; Ga 61: -0.83 -2.09 0.61; O 73: 2.24 1.27 0.14; O 117: -0.97 2.38 -0.32; Ga 50: -1.11 1.40 -1.97; In 1: 1.07 1.79 1.77; Ga 40: 1.80 1.46 -1.64; O 111: -2.17 -1.79 -0.61; Ga 71: -1.35 -0.04 2.59; Ga 42: 1.19 -1.28 -2.44; O 143: -2.73 0.50 1.36; O 110: -0.87 1.89 2.50; O 119: -2.85 0.85 -1.50; Ga 32: -3.33 -0.37 -0.19; In 4: 3.37 -0.56 0.29; O 120: 2.61 -1.78 -1.35; O 158: 2.42 -1.89 1.60; Ga 43: -2.37 2.34 0.95; O 84: -1.46 -2.09 2.36; O 157: 0.16 -3.53 0.22; O 76: 0.42 -0.36 3.54; O 104: 0.57 2.75 -2.25; O 88: 0.04 -2.68 -2.64; O 96: 0.92 3.75 1.04", "about_this_form": ["The film doesn't go back once this defect is undone, so its changes include a lasting rearrangement."], "nuclei": [{"nucleus": "²H of atom 180", "is": "a hydroxyl's H", "neighbours_(and_how_many_O_each_metal_has)": "nearest O at 0.986 and 1.70 Å; its O has Ga at 1.90 Å (4 O), Ga at 2.15 Å (6 O), In at 2.59 Å (5 O)", "C_Q_MHz": {"r²SCAN": 0.227, "LAK": 0.225, "HSE06": 0.228}, "η": {"r²SCAN": 0.09, "LAK": 0.1, "HSE06": 0.09}}, {"nucleus": "¹⁷O of atom 138", "is": "a hydroxyl's O", "neighbours_(and_how_many_O_each_metal_has)": "Ga at 1.90 Å (4 O), Ga at 2.15 Å (6 O), In at 2.59 Å (5 O); H at 0.986 Å", "from_the_defect_Å": 0.99, "in_the_perfect_film": "Ga at 1.86 Å (4 O), Ga at 1.87 Å (4 O), In at 2.29 Å (5 O)", "moved_from_there_Å": 0.59, "in_the_perfect_film_in_r²SCAN": {"C_Q_MHz": 6.5, "η": 0.3}, "C_Q_MHz": {"r²SCAN": 5.8, "LAK": 5.69, "HSE06": 5.92}, "η": {"r²SCAN": 0.65, "LAK": 0.75, "HSE06": 0.64}}, {"nucleus": "¹¹⁵In of atom 1", "is": "the most changed metal within 4 Å", "neighbours": "O at 2.07, 2.08, 2.09, 2.10 and 2.59 Å; nearest metal Ga at 3.14 Å", "from_the_defect_Å": 2.73, "in_the_perfect_film": "O at 2.06, 2.09, 2.13, 2.16 and 2.29 Å; nearest metal Ga at 3.04 Å", "moved_from_there_Å": 0.28, "in_the_perfect_film_in_r²SCAN": {"C_Q_MHz": -255, "η": 0.37}, "C_Q_MHz": {"r²SCAN": -203, "LAK": -201, "HSE06": -214}, "η": {"r²SCAN": 0.93, "LAK": 0.94, "HSE06": 0.94}}], "other_atoms_within_4_Å": {"columns": "the atom (and its neighbours), its distance from the defect in Å, C_Q in MHz in the perfect film in r²SCAN, the same here in r²SCAN, LAK and HSE06, and η here in r²SCAN", "rows": ["O 114 (Ga3) 1.70 4.93 4.05 3.89 4.16 0.98", "Ga 61 (4 O) 2.33 -13.6 17.6 17.8 18.5 0.68", "O 73 (In2Ga) 2.57 4.66 5.30 4.95 5.50 0.51", "O 117 (Ga3) 2.59 3.29 4.27 4.03 4.43 0.07", "Ga 50 (5 O) 2.66 24.9 25.8 26.0 26.4 0.39", "Ga 40 (4 O) 2.84 21.0 22.6 23.0 23.7 0.47", "O 111 (InGa2) 2.88 6.15 5.95 5.55 6.18 0.20", "Ga 71 (6 O, was 4 O) 2.92 -18.3 -11.5 -11.5 -11.9 0.33", "Ga 42 (4 O) 3.00 -8.0 7.8 7.7 8.0 0.78", "O 143 (Ga3) 3.09 5.81 5.83 5.50 5.98 0.07", "O 110 (InGa3, was InGa2) 3.26 4.00 4.05 3.83 4.21 0.28", "O 119 (Ga3) 3.33 6.51 6.58 6.30 6.72 0.24", "Ga 32 (4 O) 3.35 -11.9 -8.7 -8.8 -9.0 0.49", "In 4 (5 O) 3.43 178 175 173 185 0.80", "O 120 (InGa2) 3.44 4.91 4.99 4.69 5.19 0.29", "O 158 (In2Ga) 3.46 6.05 6.33 5.89 6.58 0.13", "Ga 43 (5 O, was 4 O) 3.46 12.2 -11.7 -11.8 -12.1 0.68", "O 84 (Ga3, was InGa2) 3.47 4.06 4.62 4.34 4.77 0.73", "O 157 (In2Ga) 3.54 5.45 5.60 5.22 5.83 0.49", "O 76 (Ga3) 3.58 5.61 -5.03 -4.83 -5.16 0.89", "O 104 (Ga4) 3.60 -3.10 -3.58 -3.52 -3.59 0.69", "O 88 (InGa2) 3.77 6.12 6.05 5.68 6.27 0.09", "O 96 (In2Ga) 3.99 4.27 4.61 4.29 4.86 0.13"]}, "run_times": ["r²SCAN ground state, with core levels and field gradients, in VASP, 2 runs (180 to 181 atoms): 525 to 662 s each on 16 vCPUs (Intel Xeon).", "LAK ground state, with core levels and field gradients, in VASP (181 atoms): 816 s on 16 vCPUs (Intel Xeon).", "HSE06 ground state, with core levels and field gradients, in VASP (181 atoms): 2,422 s on 16 vCPUs (Intel Xeon)."]}